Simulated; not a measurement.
{"formula": "Sn6SbAs2Te3", "space_group": "C2/m", "property": "Bader charges", "method": {"name": "r²SCAN+rVV10, with Bader's analysis of the density", "program": "our DFT code", "known_error": "In our tests on over 100 crystals, our DFT code's and VASP's mean charges of an element differed by 0.01 e in the median, and by about 0.3 e at most, in perchlorates, where our DFT code's match a calculation with all the electrons."}, "notes": ["A Bader charge is not an oxidation state: in a salt it's usually smaller, and in an alloy it also counts how the atoms share the space.", "Our own script averages the atoms' charges, and gives any maximum of the density on a bond between two like atoms of a non-metal or metalloid to those atoms.", "Electrons between the atoms, as in an electride, count as an atom's unless the density has a maximum there.", "The values leave out spin–orbit coupling."], "values": {"mean_charges_e": {"Sn": 0.63, "Sb": -0.42, "As": -0.8, "Te": -0.58}, "mean_basin_volumes_Å3": {"Sn": 24.2, "Sb": 31.7, "As": 27.1, "Te": 35.0}}, "structure": {"cell": {"a": 7.413, "b": 12.727, "c": 7.511, "beta": 108.65}, "sites": [["Sn", "4i", 0.2743, 0, 0.7772], ["Sn", "8j", 0.2505, 0.3261, 0.772], ["Sb", "2a", 0, 0, 0], ["As", "4g", 0, 0.3325, 0], ["Te", "2d", 0, 0.5, 0.5], ["Te", "4h", 0, 0.1629, 0.5]], "relaxed_in": "r²SCAN+rVV10", "starting_structure": "a calculated one from the Alexandria database"}, "ground_state": {"method": "r²SCAN+rVV10", "program": "our DFT code", "energy_above_hull_meV_per_atom": 40, "magnetic_order": "none"}, "run_times": {"this_property": ["Our DFT code, r²SCAN+rVV10 single point with Bader charges (12 atoms, 256 k-points): 23 s on 16 vCPUs (AMD EPYC)."]}}